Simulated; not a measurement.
{"formula": "AuSbSe", "space_group": "Pc", "property": "one free layer's structure and bands, and the energy to peel it off the crystal", "method": {"name": "r²SCAN+rVV10, with HSE06 for the gap that is marked so", "program": "dft", "known_error": "In our tests its exfoliation energies lay within the wide scatter of measurements for three crystals and 35% under the one measurement for a fourth, the gaps of 11 monolayers were on average a fifth narrower than tunnelling spectra give on a substrate (which itself narrows them), and the ionisation energies of three dichalcogenides were within 0.15 eV of the usual values on a substrate, so that with the narrow gaps their affinities came out 0.4 to 0.6 eV too large, while wide-gap BN's ionisation energy was 1.5 eV too small. Those tests were all without HSE06."}, "notes": ["Energies are for each Å² that the layer has in the crystal.", "A layer's two faces differ, and the crystal's layers all point one way, so the free layer's energy includes that of the field across it, which the crystal lacks.", "X lies along the layer's a, and Y along its b.", "Here k is in the reciprocal vectors of the layer's cell.", "The layer is polar, so its ionisation energies and affinities are for its lower face and then its upper one, by the heights in its structure.", "The layer's other figures leave out spin–orbit coupling.", "The layer was relaxed with about 14 Å of vacuum between its images, keeping its symmetry, and wasn't tested for distortions or unstable vibrations. Its cell is converged to about 0.3% by its stress, with any steps made between relaxations in fixed cells.", "The space group and the ground state are the bulk crystal's, as are the sizes of the errors in the later notes, though their warnings about the method hold for the layer too.", "The remaining notes are on the crystal's structure and ground state.", "Without spin–orbit coupling, a narrow gap in r²SCAN+rVV10 of a compound of Sb, Te, Hg or Tl can be too wide as well as too narrow."], "caution": "Some of these results are doubtful; see the notes after them.", "structure": {"free_layer": {"layer_group_in_its_standard_setting": "pb11", "cell": {"a": 5.846, "b": 6.107, "gamma": 90.0}, "columns": ["element", "x", "y", "height_Å"], "atoms": [["Au", 0.2511, 0.5613, 0.056], ["Au", 0.7489, 0.0612, 0.056], ["Sb", 0.1557, 0.1687, -0.928], ["Sb", 0.8443, 0.6687, -0.928], ["Se", 0.3551, 0.9413, 0.928], ["Se", 0.6449, 0.4413, 0.928]], "relaxed_in": "r²SCAN+rVV10"}, "bulk_crystal": {"cell": {"a": 4.513, "b": 6.054, "c": 6.16, "beta": 112.04}, "sites": [["Au", "2a", 0, 0.2484, 0], ["Sb", "2a", 0.2379, 0.1441, 0.6781], ["Se", "2a", 0.8192, 0.3596, 0.3332]], "relaxed_in": "r²SCAN+rVV10", "starting_structure": "a calculated one from the Alexandria database"}}, "values": {"exfoliation_energy_meV_per_Å2": 26.2, "exfoliation_energy_meV_per_atom": 163, "layer_band_gap_eV": 1.56, "layer_gap_is_direct": null, "layer_least_direct_gap_eV": 1.61, "layer_least_direct_gap_at": "a point 0.9 of the way from Γ to X", "layer_band_gap_hse06_eV": 1.86, "layer_band_gap_with_spin_orbit_eV": 1.51, "layer_ionisation_energy_eV": [5.06, 5.54], "layer_electron_affinity_eV": [3.5, 3.98], "layer_step_in_vacuum_level_eV": 0.48, "layer_magnetic_order": "none", "layer_thickness_between_outermost_nuclei_Å": 1.86, "layer_strain_when_freed_percent": {"least": -3.4, "greatest": -0.9}, "layer_spacing_in_the_crystal_Å": 4.18, "shortest_contact_between_layers_Å": 3.32}, "ground_state": {"method": "r²SCAN+rVV10", "program": "dft", "energy_above_hull_meV_per_atom": 47, "magnetic_order": "none"}, "notes_on_the_results": {"notes": ["The layer's gap comes out indirect, with its valence top at X and its conduction bottom at a point near k = (0.27, 0.36), but by under 0.1 eV, too little for the method to settle.", "In HSE06, by the DFT code, at the same positions and without spin–orbit coupling or a dipole correction, the layer's gap is 1.86 eV, direct or nearly so. The crystal's gap in HSE06 is 0.67 eV.", "In the DFT code's r²SCAN+rVV10, with no dipole correction, the layer's gap is 1.51 eV with spin–orbit coupling and 1.56 eV without.", "The shortest contact between the crystal's layers is Au–Sb, which may be partly a chemical bond, unlike those in the van der Waals crystals of our tests.", "The remaining notes are on the crystal's structure and ground state.", "Another structure of this formula, one built by analogy with a form of AuSbTe, in space group C2/c, lies 46 meV per atom below the crystal."]}, "run_times": {"this_property": ["r²SCAN+rVV10 single point, 18 runs (6 atoms): from 12 s (25 k-points, cell with vacuum) to 59 s (225 k-points) on 4 vCPUs (Intel Xeon), summing to 9.9 min.", "r²SCAN+rVV10 relaxation in a fixed cell, 5 runs (6 atoms, 25 k-points, cell with vacuum): from 7 s to 13 s (both of those: 5 steps) on 16 vCPUs (Intel Xeon), summing to 44 s.", "r²SCAN+rVV10 single point with band energies, 6 runs (6 atoms, 16 k-points, cell with vacuum): from 12 s to 21 s (both of those: bands at 43 k-points) on 16 vCPUs, summing to 99 s.", "HSE06 single point with band energies (6 atoms, 18 k-points, bands at 7 k-points): 39 s on 32 vCPUs (AMD EPYC).", "HSE06 single point with band energies (6 atoms, 135 k-points, bands at 8 k-points): 26 s on 16 vCPUs (Intel Xeon).", "r²SCAN+rVV10+SOC single point with band energies (6 atoms, 12 k-points, bands at 16 k-points, cell with vacuum): 16 s on 16 vCPUs (Intel Xeon).", "Together these used 1.8 vCPU-hours."]}}